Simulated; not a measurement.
{"formula": "Sr2RhO4", "space_group": "I4_1/acd", "property": "band gap", "method": {"name": "HSE06, without phonons or spin–orbit coupling", "program": "dft", "known_error": "In our one test on a magnet of a 4d or 5d metal HSE06's gap was about 2 eV wider than the measured one, and in 44 magnetic insulators of 3d metals it missed by 0.7 eV on average."}, "notes": ["The least direct gap is taken within one spin.", "HSE06's band edges were sought on its k-mesh, at points where the ground state's bands lie at or near their edges, and where its own levels pointed to a narrower gap. So a place that symmetry doesn't fix is usually taken from those bands, and is only rough.", "An atomic sphere holds only a third to three quarters of a 4d or 5d ion's spin.", "Coordinates of k are in the reciprocal axes of the conventional cell.", "The remaining notes are on the crystal's structure and ground state.", "Without a U, r²SCAN can turn an insulating oxide or halide with moments into a metal.", "r²SCAN can give a metal moments that are too large, or that the real one lacks, and can choose the wrong order."], "caution": "Some of these results are doubtful; see the notes after them.", "structure": {"origin_choice": 2, "cell": {"a": 5.448, "c": 25.834}, "sites": [["Sr", "16d", 0, 0.25, 0.0508], ["Rh", "8a", 0, 0.25, 0.375], ["O", "16d", 0, 0.25, 0.2953], ["O", "16f", 0.2004, 0.4504, 0.125]], "relaxed_in": "r²SCAN", "starting_structure": "a calculated one from the Materials Project"}, "values": {"band_gap_eV": 1.24, "gap_type": "indirect", "valence_top_at": "near k = (0.25, 0, 0.25)", "conduction_bottom_at": "near k = (0.49, 0.01, 0)", "least_direct_gap_eV": 1.35, "least_direct_gap_at": "near k = (0.47, 0.01, 0.04)", "sizes_of_the_largest_moments_within_atomic_spheres_μB": {"Rh": 0.56, "O": 0.11}}, "ground_state": {"method": "r²SCAN", "program": "dft", "energy_above_hull_meV_per_atom": 0, "band_gap_eV": 0.0, "magnetic_order": "ferromagnetic", "kind_of_order_is_decided_in_this_method": false}, "notes_on_the_results": {"notes": ["At their nearest, the two edges' k-points lie 0.28 Å⁻¹ apart.", "Both edges belong to the minority spin.", "HSE06's state is the lower of two that were found with the d or f orbitals filled differently, by 13 meV per atom.", "HSE06 can hold up moments and open a false gap in a compound of a 4d or 5d metal that is really a metal, as many ruthenates and molybdates are.", "The structure was relaxed as a metal's, since r²SCAN leaves it no gap.", "The remaining notes are on the crystal's structure and ground state.", "The magnetic order is undecided, since the lowest states are too close to rank with confidence.", "The Rh ions lie on a symmetry axis and, by a rough count from the net moment, may have their d level partly filled. Uniform strains that split it led to no clearly lower state, but no run started from a Jahn–Teller distortion that alternates from ion to ion. So r²SCAN could have missed a gap that needs such a distortion, or an order of the orbitals or charges.", "The ground state leaves out spin–orbit coupling, which is strong on Rh, and can change or remove the moments, and with them the order and any gap."]}, "run_times": {"this_property": ["HSE06 single point with band energies, 6 runs (28 atoms, 75 k-points, spin-polarised): from 6.0 min (bands at 5 k-points) to 15 min (bands at 15 k-points) on 32 vCPUs (AMD EPYC), summing to 69 min.", "PBEsol+U single point (28 atoms, 9 k-points, spin-polarised): 25 s on 4 vCPUs (AMD EPYC).", "PBEsol+U search for the lowest filling of the orbitals (28 atoms, 9 k-points, spin-polarised, light settings): 2.7 min on 4 vCPUs (AMD EPYC).", "PBEsol+U single point, 3 runs (28 atoms, 9 k-points, spin-polarised): 14 to 15 s each on 4 vCPUs (AMD EPYC), summing to 43 s.", "Together these used 37 vCPU-hours."]}}